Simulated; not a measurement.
{"formula": "Na2ZnSn2S6", "space_group": "Fdd2", "property": "the gap and the moments in HISS, a hybrid with two range separations", "method": {"name": "a middle-range hybrid, starting from the crystal as relaxed in r²SCAN+rVV10", "program": "dft", "run_in": "HISS", "in_general": "HISS has exact exchange only at middle range (Lucero et al., 2012). Spin–orbit coupling and zero-point motion are left out. Allowing for those, in our tests it usually beat HSE06 in main-group semiconductors above 1.5 eV (tetrahedral ones mostly within 0.3), copper and silver halides, and wide-gap ionic crystals, though there it stays too narrow. Narrower gaps were too wide, and transition-metal oxides' by up to 3 eV. The DFT code gives the levels and the moments, and our own scripts find the band edges among them.", "caveats": ["The authors of HISS fitted its three parameters partly to the band gaps of a small set of solids, and this crystal may have been among them."]}, "notes": ["The DFT code calculated the crystal as relaxed in r²SCAN+rVV10, with no atom moved, in HISS, which has exact exchange only at middle range, on PBE: at most 36%, where two electrons are 0.8 Å apart, and none where they meet or are far apart."], "values": {"band_gap_by_HISS_in_eV": 3.32, "excess_of_the_least_direct_gap_over_the_band_gap_by_HISS_in_eV": 0}, "structure": {"cell": {"a": 13.008, "b": 23.448, "c": 7.241}, "sites": [["Na", "16b", 0.0785, 0.2005, 0], ["Zn", "8a", 0, 0, 0.2376], ["Sn", "16b", 0.1225, 0.1111, 0.5143], ["S", "16b", 0.0372, 0.4208, 0.5545], ["S", "16b", 0.0547, 0.3629, 0.0762], ["S", "16b", 0.1044, 0.2648, 0.6724]], "relaxed_in": "r²SCAN+rVV10", "starting_structure": "a measured one from the Crystallography Open Database"}, "notes_on_the_results": {"notes": ["Band gap (HISS): 3.32 eV, direct, at Γ. r²SCAN+rVV10's own gap is 2.18 eV, and direct."]}, "run_times": {"this_calculation": ["HISS single point (22 atoms, 24 k-points): 78 s on 32 vCPUs (AMD EPYC)."]}}